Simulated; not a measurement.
{"formula": "Mg5CoO6", "space_group": "C2/m", "property": "Bader charges", "method": {"name": "r²SCAN+U (U = 2.3 eV on Co), with Bader's analysis of the density", "program": "our DFT code", "known_error": "In our tests on over 100 crystals, our DFT code's and VASP's mean charges of an element differed by 0.01 e in the median, and by about 0.3 e at most, in perchlorates, where our DFT code's match a calculation with all the electrons."}, "notes": ["A Bader charge is not an oxidation state: in a salt it's usually smaller, and in an alloy it also counts how the atoms share the space.", "Our own script averages the atoms' charges, and gives any maximum of the density on a bond between two like atoms of a non-metal or metalloid to those atoms.", "The remaining notes are on the crystal's structure and ground state.", "In our tests on oxides, the gap in r²SCAN with a U missed measured ones by 0.5 eV on average, and was about as often too wide as too narrow.", "r²SCAN+U can choose the wrong magnetic order, or give one to a crystal that really has none."], "values": {"mean_charges_e": {"Mg": 1.75, "Co": 1.32, "O": -1.67}, "mean_basin_volumes_Å3": {"Mg": 4.5, "Co": 8.9, "O": 13.5}}, "structure": {"cell": {"a": 5.159, "b": 8.944, "c": 5.165, "beta": 109.53}, "sites": [["Mg", "2a", 0, 0, 0], ["Mg", "4g", 0, 0.3346, 0], ["Mg", "4h", 0, 0.1674, 0.5], ["Co", "2d", 0, 0.5, 0.5], ["O", "4i", 0.2467, 0, 0.7537], ["O", "8j", 0.2473, 0.1688, 0.2478]], "relaxed_in": "r²SCAN+U (U = 2.3 eV on Co)", "starting_structure": "a calculated one from the Alexandria database"}, "ground_state": {"method": "r²SCAN+U", "program": "our DFT code", "energy_above_hull_meV_per_atom": 2, "magnetic_order": "antiferromagnetic"}, "run_times": {"this_property": ["Our DFT code, r²SCAN+U single point with Bader charges (24 atoms, 196 k-points, spin-polarised): 35 s on 16 vCPUs (AMD EPYC)."]}}